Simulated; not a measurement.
{"formula": "La2NiPt3Ga4", "space_group": "P-4m2", "property": "electric field gradients and quadrupole couplings", "method": {"name": "r²SCAN", "program": "our DFT code", "known_error": "These runs use's own PAW data, which differ from the ground state's."}, "notes": ["The gradients are for atoms at rest. Vzz is the tensor's principal value of largest size. A coupling is the size of eQVzz/h, for the isotope's tabulated quadrupole moment Q (Stone, IAEA, INDC(NDS)-0833, 2021). A site's number counts its element's sites in the structure's order.", "Spin–orbit coupling is left out, which can move the gradients at and beside Pt. In our tests it moved some heavy elements' by next to nothing, and Bi's in Bi₂Se₃ by over half."], "caution": "Some of these results are doubtful; see the notes after them.", "structure": {"cell": {"a": 4.349, "c": 10.108}, "sites": [["La", "2g", 0, 0.5, 0.2474], ["Ni", "1a", 0, 0, 0], ["Pt", "1b", 0.5, 0.5, 0], ["Pt", "2g", 0, 0.5, 0.6332], ["Ga", "1c", 0.5, 0.5, 0.5], ["Ga", "1d", 0, 0, 0.5], ["Ga", "2g", 0, 0.5, 0.8812]], "relaxed_in": "r²SCAN", "starting_structure": "a calculated one from the Alexandria database"}, "values": {"sites": {"La": {"Vzz_1e21_V_per_m2": 5.16, "asymmetry": 0.24, "isotope": "139La", "quadrupole_coupling_size_MHz": 25.7, "highest_NQR_line_MHz": 5.47}, "Ni": {"Vzz_1e21_V_per_m2": 2.22, "asymmetry": 0.0, "isotope": "61Ni", "quadrupole_coupling_size_MHz": 8.7, "highest_NQR_line_MHz": 4.35}, "Pt1": {"Vzz_1e21_V_per_m2": 16.0, "asymmetry": 0.0, "Vzz_axis": "along c"}, "Pt2": {"Vzz_1e21_V_per_m2": -2.9, "asymmetry": 0.08, "Vzz_axis": "along c (towards a neighbouring Ga)"}, "Ga1": {"Vzz_1e21_V_per_m2": -2.15, "asymmetry": 0.0, "isotope": "69Ga", "quadrupole_coupling_size_MHz": 8.89, "highest_NQR_line_MHz": 4.45}, "Ga2": {"Vzz_1e21_V_per_m2": -2.06, "asymmetry": 0.0, "isotope": "69Ga", "quadrupole_coupling_size_MHz": 8.51, "highest_NQR_line_MHz": 4.26}, "Ga3": {"Vzz_1e21_V_per_m2": 2.77, "asymmetry": 0.69, "isotope": "69Ga", "quadrupole_coupling_size_MHz": 11.4, "highest_NQR_line_MHz": 6.16}}}, "ground_state": {"method": "r²SCAN", "program": "our DFT code", "energy_above_hull_meV_per_atom": 12, "magnetic_order": "none"}, "notes_on_the_results": {"notes": ["At Pt2, a coarser mesh of k-points changes the gradient by 13%.", "By Löwdin's projections in our DFT code, Pt1's d orbitals hold 9.00 electrons, and dxy + dx²−y² − (dxz + dyz)/2 − dz² is −0.07, with z along the axis of Vzz; Pt2's d orbitals hold 8.98 electrons, and dxy + dx²−y² − (dxz + dyz)/2 − dz² is −0.03, with z along the axis of Vzz. These counts move charge from anions to cations, so they compare only between sites with like neighbours, and to about 0.03 electron. A positive imbalance makes Vzz more positive, but uneven p orbitals, which aren't counted, often outweigh it.", "The gradient at Pt1 and Pt2 is what is left of large parts that cancel.", "The gradient at Ni is less sure than the known error says. In our repeats of gradients over 0.3 × 10²¹ V/m² that passed our other checks, our DFT code's and VASP's sizes differed by over a quarter at 17 of 48 sites of Ni, against 4% of the sites of most other elements.", "At La, Ni, Ga1, Ga2 and Ga3, a coarser mesh of k-points may change the gradient by up to a quarter, or by 0.04 × 10²¹ V/m² where it is small.", "We haven't compared a gradient at Pt1 and Pt2 with measurement, so the known error doesn't cover it."]}, "run_times": {"this_property": ["Our DFT code, r²SCAN single point with electric field gradients (10 atoms, 2,048 k-points): 3.9 min on 4 vCPUs (Intel Xeon).", "Our DFT code, r²SCAN single point with electric field gradients on a coarser k-mesh as a check (10 atoms, 968 k-points): 1.9 min on 4 vCPUs (Intel Xeon).", "Our DFT code, r²SCAN single point (10 atoms, 486 k-points): 41 s on 4 vCPUs (AMD EPYC).", "Together these used 26 vCPU-minutes."]}}